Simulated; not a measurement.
{"formula": "Al2W3O12", "space_group": "Pbcn", "property": "the electronic and static permittivities, Born charges and optical vibrations at Γ", "method": {"name": "the dielectric response, starting from the crystal as relaxed in r²SCAN0", "program": "our DFT code", "run_in": "r²SCAN0", "as_run": ["Our DFT code calculated the response to a field and the vibrations at Γ by perturbation theory in r²SCAN0, for the relaxed crystal. The force constants come from a coarser k-mesh than usual, and are corrected by the change that r²SCAN shows between the two."], "by_quantity": ["birefringence: r²SCAN0, of the electrons alone, at long wavelengths; in size", "refractive index: r²SCAN0, of the electrons alone, at long wavelengths"], "in_general": "Perturbation theory gives the electronic permittivity and, except in most magnets, the Born charges. Where it can't take the ground state's functional, another stands in. Harmonic vibrations give the ions' part. Against measurements, r²SCAN's electronic permittivity was typically 5% off (HSE06's 2%), at worst 31% high or 66% low, and the top frequency 3%. Across 120 crystals, r²SCAN's static permittivity was typically 4% off below 20, and 21% above. Our DFT code gives the electrons' response and force constants. A repeat uses VASP. Our own scripts take slopes where runs give only forces or Berry phases, impose symmetry and sum rules, find the modes, and apply Gonze and Lee's formulas."}, "notes": ["Our DFT code calculated the response to a field and the vibrations at Γ by perturbation theory in r²SCAN0, for the relaxed crystal. The force constants come from a coarser k-mesh than usual, and are corrected by the change that r²SCAN shows between the two."], "values": {"electronic_permittivity": 2.71, "static_permittivity": 5.7, "refractive_index": 1.646, "birefringence": 0.016, "lowest_optical_vibration_at_Γ_in_cm⁻¹": 31, "highest_vibration_at_Γ_without_the_longitudinal_shift_in_cm⁻¹": 1102, "highest_vibration_at_Γ_with_the_longitudinal_shift_in_cm⁻¹": 1102}, "structure": {"cell": {"a": 12.557, "b": 9.026, "c": 9.111}, "sites": [["Al", "8d", 0.1192, 0.2502, 0.0343], ["W", "4c", 0, 0.5243, 0.25], ["W", "8d", 0.1448, 0.1037, 0.3812], ["O", "8d", 0.0215, 0.1822, 0.4273], ["O", "8d", 0.0646, 0.3649, 0.8807], ["O", "8d", 0.0951, 0.4106, 0.1641], ["O", "8d", 0.1391, 0.0888, 0.9088], ["O", "8d", 0.1691, 0.1377, 0.194], ["O", "8d", 0.2446, 0.1824, 0.4917]], "relaxed_in": "r²SCAN0", "starting_structure": "a calculated one from the Materials Project"}, "notes_on_the_results": {"notes": ["Electronic permittivity ε∞, with the ions held: 2.68 along a, 2.73 along b and 2.72 along c, with a mean of 2.71. Well below the gap and above the vibrations, the mean gives a refractive index of 1.646, and the birefringence is 0.016.", "Born charges in e, as means over directions, with their range over an element's sites: Al +4.22, W +4.00 to +4.09, O −1.82 to −1.65.", "Static permittivity, with the ions free and the cell held: 5.52 along a, 5.81 along b and 5.78 along c, with a mean of 5.70. Of the 2.99 that the ions add to the mean, 0.43 comes from the vibration at 442 cm⁻¹ (kinetic energy 69% Al and 29% O), 0.35 from that at 442 cm⁻¹ (67% Al and 29% O) and 0.24 from that at 437 cm⁻¹ (61% Al and 35% O). The lowest vibration that adds 0.1 or more is at 369 cm⁻¹ (85% O), and adds 0.22. The polar vibrations' mean frequency, weighted by what each adds and taken over inverse squares, is 414 cm⁻¹. That leaves out those under 133 cm⁻¹, which together add only 0.09.", "Optical vibrations at Γ, without the longitudinal shift, run from 31 to 1102 cm⁻¹, and number 201. The lowest one's kinetic energy is 83% O and 16% W, and the highest one's 100% O. With the field that a long polar wave brings, the polar vibrations reach 1099 cm⁻¹ at most, so the highest frequency is still the 1102 of one that isn't polar."]}, "run_times": {"this_calculation": ["Our DFT code, r²SCAN0 DFPT Γ-point phonons with their ground state (68 atoms, 4 k-points): 6.7 h on 32 vCPUs (Intel Xeon).", "Our DFT code, r²SCAN DFPT Γ-point phonons with their ground state, 2 runs (68 atoms): 2.7 min (4 k-points) and 7.8 min (12 k-points) on 16 vCPUs (Intel Xeon).", "Our DFT code, r²SCAN0 single point (68 atoms, 4 k-points): 41 s on 16 vCPUs (AMD EPYC).", "Our DFT code, r²SCAN0 DFPT permittivity and Born charges with their ground state (68 atoms, 4 k-points): 24 min on 32 vCPUs (Intel Xeon).", "Together these used 229 vCPU-hours."]}}